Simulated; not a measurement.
{"formula": "Ta2NbTe6", "space_group": "C2/m", "property": "plasma frequency and Fermi velocity", "method": {"name": "r²SCAN+rVV10", "program": "The DFT code and BoltzTraP2 26.3.1", "known_error": "In our tests on 28 metals, its plasma frequencies missed the measured ones by 13% in the median and were mostly too high, most of all in the magnets Fe and FeSn, at 1.7 and 2.6 times the measured."}, "notes": ["BoltzTraP2 interpolated the bands from 5237 irreducible k-points. The sums over the Fermi surface are at 300 K, without spin–orbit coupling. The plasma frequency is Drude's, unscreened. All electrons are taken to have one mean free path λ, which isn't calculated. Correlations that make electrons heavier are left out."], "values": {"plasma_frequency_eV": 2.21, "rms_fermi_velocity_1e5_m_per_s": 3.76, "resistivity_times_mean_free_path_1e-16_ohm_m2": 40.1, "lowest_plasma_frequency_eV": 1.32, "highest_plasma_frequency_eV": 3.29, "resistivity_times_mean_free_path_along_best_axis_1e-16_ohm_m2": 19.3, "resistivity_times_mean_free_path_along_worst_axis_1e-16_ohm_m2": 96.0}, "structure": {"cell": {"a": 14.806, "b": 3.68, "c": 9.479, "beta": 111.16}, "sites": [["Ta", "4i", 0.3607, 0, 0.7092], ["Nb", "2a", 0, 0, 0], ["Te", "4i", 0.0059, 0, 0.3066], ["Te", "4i", 0.2953, 0, 0.3802], ["Te", "4i", 0.3515, 0, 0.9849]], "relaxed_in": "r²SCAN+rVV10", "starting_structure": "a calculated one, made by putting other elements into a structure from the Materials Project or the Crystallography Open Database and relaxing it with the learned potential PET-OMat"}, "ground_state": {"method": "r²SCAN+rVV10", "program": "dft", "energy_above_hull_meV_per_atom": 0, "magnetic_order": "none"}, "notes_on_the_results": {"notes": ["The plasma frequency is 3.29 eV along b, 1.46 normal to the ab plane and 1.32 along a, with a root mean square of 2.21. On their own k-mesh, these sums have 0.35 states per eV and atom at the Fermi level.", "The resistivity times λ is 19.3 × 10⁻¹⁶ Ω m² along b, 79.8 normal to the ab plane and 96.0 along a, with a harmonic mean of 40.1."]}, "run_times": {"this_property": ["r²SCAN+rVV10 single point with band energies, 13 runs (9 atoms, 225 k-points): from 14 s (bands at 234 k-points) to 45 s (bands at 1,309 k-points) on 16 vCPUs, summing to 6.3 min.", "BoltzTraP2, band interpolation and Boltzmann transport, 4 runs (9 atoms, 6 bands): from 3 s (88 irreducible k-points) to 19 s (1,812 irreducible k-points) on 4 vCPUs (AMD EPYC), summing to 29 s.", "BoltzTraP2, band interpolation and Boltzmann transport (9 atoms, 6 bands, 5,237 irreducible k-points): 94 s on 32 vCPUs (AMD EPYC).", "Together these used 2.6 vCPU-hours."]}}